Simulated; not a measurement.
{"formula": "BiOBr", "space_group": "P4/nmm", "property": "relaxed structure and ground state", "method": {"name": "PBEsol", "program": "dft", "in_general": "The crystal is relaxed with density functional theory in a plane-wave PAW code, using PBEsol, a GGA functional, with spin. DFT starts from a learned potential's guess (PET-MAD or PET-OMat) where that lies near the starting structure, and from the starting structure too where the guess goes far. A few collinear magnetic orders are tried wherever a moment survives, and the relaxation keeps the starting symmetry unless such an order lowers it. All this is at 0 K, for perfectly ordered crystals, without zero-point energy, spin–orbit coupling, a Hubbard U or long-range dispersion forces.", "caveats": ["Spin–orbit coupling, which is left out, may narrow this gap. In our tests on 266 insulators with bismuth, pooled over methods from PBE and r²SCAN to hybrids and G₀W₀, it took 0.45 eV off the gap in the median, and up to 1.7."]}, "values": {"volume_Å3_per_atom": 21.11, "density_g_per_cm3": 7.99, "formation_energy_eV_per_atom": -1.179, "band_gap_eV": 2.13, "least_direct_gap_eV": 2.36, "magnetic_order": "none"}, "structure": {"origin_choice": 2, "cell": {"a": 3.905, "c": 8.308}, "sites": [["Bi", "2c", 0.25, 0.25, 0.1509], ["O", "2a", 0.75, 0.25, 0], ["Br", "2c", 0.25, 0.25, 0.663]], "relaxed_in": "PBEsol", "starting_structure": "a measured one from the Crystallography Open Database", "before_relaxation": {"space_group": "P4/nmm", "origin_choice": 2, "cell": {"a": 3.916, "c": 8.077}, "sites": [["Bi", "2c", 0.25, 0.25, 0.154], ["O", "2a", 0.75, 0.25, 0], ["Br", "2c", 0.25, 0.25, 0.653]]}}, "measured": ["Measured at an unlisted temperature: a = 3.916 Å and c = 8.077 Å (Wyckoff, Crystal Structures, volume 1, 1963; COD 9009161). The relaxed volume is 2.3% larger. In the measured cell, the relaxed fractional coordinates put every atom within 0.09 Å of its measured place."], "notes_on_the_results": {"notes": ["Relaxed BiOBr: space group P4/nmm, 6 atoms in the primitive cell, 21.11 Å³ per atom, 7.99 g/cm³", "Neighbours: Bi has 4 O at 2.32 Å and 4 Br at 3.16 Å [BiO₄Br₄ square antiprism]. O has 4 Bi at 2.32 Å. Br has 4 Bi at 3.16 Å. The shortest Bi–Bi distance is 3.73 Å.", "The strongest bonds, judged by their lengths, form layers, and the shortest contact between those is Br–Br at 3.87 Å.", "Formation energy: −1.179 eV per atom, from rhombohedral Bi (space group R-3m), O₂ molecules and solid Br₂ (space group Cmce).", "Magnetism: no moments survive from a start with parallel spins.", "Band gap (PBEsol): 2.13 eV, indirect, from a point near k = (0.39, 0, 0.5) to Z. The least direct gap is 2.36 eV, at Z. Spin–orbit coupling, which is left out, may narrow this gap. In our tests on 266 insulators with bismuth, pooled over methods from PBE and r²SCAN to hybrids and G₀W₀, it took 0.45 eV off the gap in the median, and up to 1.7. Here k is in the reciprocal axes of the conventional cell."]}, "run_times": {"this_calculation": ["PBEsol single point (6 atoms, 64 k-points, spin-polarised): 3 s on 4 vCPUs (AMD EPYC).", "PBEsol relaxation, 2 runs (6 atoms): 6 s (64 k-points, 8 steps) and 8 s (294 k-points, 4 steps) on 4 vCPUs (AMD EPYC).", "PBEsol single point with band energies, 2 runs (6 atoms, 64 k-points): 3 s (bands at 71 k-points) and 3 s (bands at 16 k-points) on 4 vCPUs (AMD EPYC).", "Together these used 92 vCPU-seconds."]}}